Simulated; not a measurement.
{"formula": "TaNbPt2", "space_group": "Cmmm", "property": "relaxed structure and formation energy", "method": {"name": "r²SCAN", "program": "dft", "known_error": "On alloys and other crystals with few anions or none in our tests, it missed measured formation enthalpies by 0.05 eV per atom and volumes by 1.5% on average. Its competing phases and elements may have used any of our builds. Put on one zero, their energies agreed within 0.13 meV per atom in nine of ten, but about one magnetic run in fifty ended in another state."}, "notes": ["A learned potential took the relaxation's first steps, and DFT finished it. No distortion of lower symmetry was looked for, except any that an order of spins or orbitals brings, so the crystal may be unstable against one.", "The values with spin–orbit coupling rest on a further run, with no atom moved. All the others leave it out.", "The hull is built from a list of measured and predicted phases of these elements, in the same method. Most of those were relaxed by a learned potential and then loosely by DFT, which in a few left the potential's cell as it was.", "In our tests the cohesive energies of 22 transition metals missed by 0.4 eV per atom on average, and a compound carries its elements' errors in proportion.", "The states at the Fermi level are averaged over about 0.1 eV.", "The formation energy is relative to bcc Ta, bcc Nb and fcc Pt.", "Our list of phases has no other structure of this formula, so none was compared."], "structure": {"cell": {"a": 5.609, "b": 8.213, "c": 2.803}, "sites": [["Ta", "2a", 0, 0, 0], ["Nb", "2b", 0.5, 0, 0], ["Pt", "4f", 0.25, 0.25, 0.5]], "relaxed_in": "r²SCAN", "before_relaxation": {"source": "a calculated one from the Alexandria database", "space_group": "Cmmm", "cell": {"a": 5.646, "b": 8.253, "c": 2.829}, "sites": [["Ta", "2a", 0, 0, 0], ["Nb", "2b", 0.5, 0, 0], ["Pt", "4f", 0.25, 0.25, 0.5]]}}, "values": {"formation_energy_eV_per_atom": -0.702, "energy_above_hull_meV_per_atom": 8, "cohesive_energy_eV_per_atom": 7.14, "band_gap_eV": 0.0, "states_at_fermi_level_per_eV_per_atom": 0.54, "unenhanced_sommerfeld_coefficient_mJ_per_K2_per_mol_of_atoms": 1.26, "density_g_per_cm3": 17.08, "volume_Å3_per_atom": 16.14, "magnetic_order": "none", "formation_energy_with_spin_orbit_eV_per_atom": -0.699, "band_gap_with_spin_orbit_eV": 0.0, "states_at_fermi_level_with_spin_orbit_per_eV_per_atom": 0.53, "dimensions_of_bonding": 3, "is_polar": false, "nearest_neighbours_Å": {"Nb–Nb": 2.8, "Pt–Pt": 2.8, "Ta–Ta": 2.8}, "neighbours": {"Ta": "2 Ta at 2.80 Å, 2 Nb at 2.80 Å and 8 Pt at 2.85 Å [cuboctahedron]", "Nb": "2 Nb at 2.80 Å, 2 Ta at 2.80 Å and 8 Pt at 2.85 Å [cuboctahedron]", "Pt": "4 Pt at 2.80 Å, 4 Ta at 2.85 Å and 4 Nb at 2.85 Å [cuboctahedron]"}, "lowest_mixture_of_other_formulas": [{"formula": "TaNb2Pt3", "space_group": "Pmma", "share_of_atoms": 0.75, "formation_energy_eV_per_atom": -0.717, "structure_is_from": "OQMD"}, {"formula": "TaPt", "space_group": "P4/mmm", "share_of_atoms": 0.25, "formation_energy_eV_per_atom": -0.69, "structure_is_by_analogy": true}], "energy_above_that_mixture_meV_per_atom": 8}, "notes_on_the_results": {"notes": ["No lower state came from starting with parallel or opposed spins."]}, "run_times": {"relaxation_and_ground_state": ["The learned potential PET-MAD, first guess at the structure, which DFT may not use (4 atoms): 10 s on 4 vCPUs (AMD EPYC).", "r²SCAN single point, 10 runs: from 5 s (4 atoms, 540 k-points, light settings) to 23 s (8 atoms, 270 k-points, spin-polarised, light settings) on 4 vCPUs (AMD EPYC), summing to 1.7 min.", "r²SCAN single point (8 atoms, 320 k-points, spin-polarised, light settings): 12 s on 16 vCPUs (AMD EPYC).", "r²SCAN relaxation (4 atoms, 600 k-points, 5 steps): 13 s on 4 vCPUs (AMD EPYC).", "r²SCAN relaxation (4 atoms, 3,072 k-points, 5 steps): 12 s on 16 vCPUs (AMD EPYC).", "r²SCAN single point with band energies (4 atoms, 672 k-points, bands at 501 k-points): 14 s on 4 vCPUs (AMD EPYC).", "r²SCAN single point with density of states (4 atoms, 2,000 k-points): 18 s on 4 vCPUs (AMD EPYC).", "r²SCAN+SOC single point with density of states (4 atoms, 2,000 k-points): 23 s on 16 vCPUs (AMD EPYC).", "Together these used 23 vCPU-minutes."]}}